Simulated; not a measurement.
{"formula": "ErAlGe", "space_group": "Cmcm", "property": "plasma frequency and Fermi velocity", "method": {"name": "r²SCAN", "program": "Our DFT code and BoltzTraP2 26.3.1", "known_error": "In our tests on 28 metals, its plasma frequencies missed the measured ones by 13% in the median and were mostly too high, most of all in the magnets Fe and FeSn, at 1.7 and 2.6 times the measured."}, "notes": ["BoltzTraP2 interpolated the bands from 770 irreducible k-points. The sums over the Fermi surface are at 300 K, without spin–orbit coupling. The plasma frequency is Drude's, unscreened. All electrons are taken to have one mean free path λ, which isn't calculated. Correlations that make electrons heavier are left out.", "The remaining notes are on the crystal's structure and ground state.", "Er is calculated as trivalent, with its 4f electrons held in the core, so their moment and levels are left out. Its PAW file is pslibrary's, regenerated with an added f projector that was set by agreement with VASP."], "values": {"plasma_frequency_eV": 4.28, "rms_fermi_velocity_1e5_m_per_s": 7.32, "resistivity_times_mean_free_path_1e-16_ohm_m2": 20.7, "lowest_plasma_frequency_eV": 3.51, "highest_plasma_frequency_eV": 4.9, "resistivity_times_mean_free_path_along_best_axis_1e-16_ohm_m2": 15.0, "resistivity_times_mean_free_path_along_worst_axis_1e-16_ohm_m2": 28.8}, "structure": {"cell": {"a": 4.01, "b": 10.333, "c": 5.695}, "sites": [["Er", "4c", 0, 0.3104, 0.25], ["Al", "4a", 0, 0, 0], ["Ge", "4c", 0, 0.6071, 0.25]], "relaxed_in": "r²SCAN", "starting_structure": "a calculated one from the Materials Project"}, "ground_state": {"method": "r²SCAN", "program": "our DFT code", "energy_above_hull_meV_per_atom": 0, "magnetic_order_without_4f_moments": "none"}, "notes_on_the_results": {"notes": ["The plasma frequency is 4.90 eV along a, 4.32 along c and 3.51 along b, with a root mean square of 4.28. On their own k-mesh, these sums have 0.26 states per eV and atom at the Fermi level.", "The resistivity times λ is 15.0 × 10⁻¹⁶ Ω m² along a, 23.0 along c and 28.8 along b, with a harmonic mean of 20.7."]}, "run_times": {"this_property": ["Our DFT code, r²SCAN single point with band energies (6 atoms, 384 k-points, bands at 120 k-points): 12 s on 4 vCPUs (Intel Xeon).", "Our DFT code, r²SCAN single point with band energies, 4 runs (6 atoms, 384 k-points): from 7 s (bands at 308 k-points) to 9 s (bands at 770 k-points) on 16 vCPUs (AMD EPYC), summing to 32 s.", "BoltzTraP2, band interpolation and Boltzmann transport, 3 runs (6 atoms, 4 bands): from 6 s (120 irreducible k-points) to 9 s (770 irreducible k-points) on 4 vCPUs (AMD EPYC), summing to 21 s.", "Together these used 11 vCPU-minutes."]}}